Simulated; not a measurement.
{"formula": "K3CeSc3Se8", "space_group": "R-3m", "property": "electric field gradients and quadrupole couplings", "method": {"name": "r²SCAN+rVV10", "program": "dft", "known_error": "In our tests on 74 crystals, 83 quadrupole couplings of various elements lay typically 10% from the measured ones, and within 25% four times in five, though small ones can be far off."}, "notes": ["The gradients are for atoms at rest. Vzz is the tensor's principal value of largest size. A coupling is the size of eQVzz/h, for the isotope's tabulated quadrupole moment Q (Stone, IAEA, INDC(NDS)-0833, 2021). A site's number counts its element's sites in the structure's order.", "Spin–orbit coupling is left out, which can move the gradients at and beside Ce. In our tests it moved some heavy elements' by next to nothing, and Bi's in Bi₂Se₃ by over half.", "The remaining notes are on the crystal's structure and ground state.", "r²SCAN leaves the 4f electron of trivalent Ce at the Fermi level, which can make an insulator a metal. A partly filled 4f shell has several states in r²SCAN, and a calculation can end in one that is up to 0.1 eV per atom above the lowest."], "caution": "Some of these results are doubtful; see the notes after them.", "structure": {"cell": {"a": 7.977, "c": 22.775}, "sites": [["K", "9d", 0.5, 0, 0.5], ["Ce", "3a", 0, 0, 0], ["Sc", "9e", 0.5, 0, 0], ["Se", "6c", 0, 0, 0.268], ["Se", "18h", 0.1597, 0.8403, 0.5997]], "relaxed_in": "r²SCAN+rVV10", "starting_structure": "a calculated one from the Alexandria database"}, "values": {"sites": {"K": {"Vzz_1e21_V_per_m2": -1.69, "asymmetry": 0.54, "isotope": "39K", "quadrupole_coupling_size_MHz": 2.47, "highest_NQR_line_MHz": 1.29}, "Ce": {"Vzz_1e21_V_per_m2": 5.65, "asymmetry": 0.0}, "Sc": {"Vzz_1e21_V_per_m2": 0.37, "asymmetry": 0.88, "Vzz_axis": "at 78° to its shortest bond (to Se)", "isotope": "45Sc", "quadrupole_coupling_size_MHz": 1.94, "highest_NQR_line_MHz": 0.382}, "Se1": {"Vzz_1e21_V_per_m2": -0.98, "asymmetry": 0.0}, "Se2": {"Vzz_1e21_V_per_m2": -2.44, "asymmetry": 0.38}}}, "ground_state": {"method": "r²SCAN+rVV10", "program": "dft", "energy_above_hull_meV_per_atom": 27, "magnetic_order": "none"}, "notes_on_the_results": {"notes": ["Where the asymmetry is near 1, Vzz's sign and axis say little.", "The remaining notes are on the crystal's structure and ground state.", "At its size, the gap in r²SCAN+rVV10 is typically 20 to 40% too narrow, by our tests, and can be under half the real one.", "Its Ce comes out tetravalent, with no moment, which is doubtful in a compound without N, O, F or Cl: in our tests Ce was trivalent in all 30 such compounds that had a gap and a measured structure, though most of their formulas ask for that. So the real crystal, if it exists, may have moments on Ce, and then a narrower gap or none, whatever the method's usual error."]}, "run_times": {"this_property": ["r²SCAN+rVV10 single point with electric field gradients (15 atoms, 100 k-points): 81 s on 4 vCPUs (Intel Xeon)."]}}